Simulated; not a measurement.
{"formula": "OsTe2", "space_group": "Pa-3", "property": "the band gap in LAK, TASK, mTASK or HLE17, semilocal stand-ins for a hybrid", "method": {"name": "a meta-GGA made for gaps, starting from the crystal as relaxed in r²SCAN", "program": "VASP 6.6.1", "settings": {"functional": "HLE17"}, "run_in": "HLE17", "in_general": "Each meta-GGA is self-consistent on the ground state's structure and magnetic order, without spin–orbit coupling. In our tests against measured gaps, mean errors for s–p semiconductors and wide-gap insulators were: TASK +0.1 and −0.5 eV, mTASK +0.4 and +0.5, LAK −0.2 and −2.4, HLE17 −0.3 and −1.7, and r²SCAN −0.6 and −2.5. All were low for oxides with empty d shells, and TASK averaged −0.7 in oxides and fluorides. VASP gives the levels, and our own scripts find the band edges. Any check in GPAW calls Libxc through a wrapper of our own for LAK and HLE17, and makes some of its PAW files afresh.", "caveats": ["HLE17's authors scaled its exchange and correlation empirically, partly to match semiconductors' measured band gaps, and this crystal may have been among those used."]}, "structure": {"cell": {"a": 6.441}, "sites": [["Os", "4a", 0, 0, 0], ["Te", "8c", 0.3729, 0.3729, 0.3729]], "relaxed_in": "r²SCAN", "starting_structure": "a measured one from the Crystallography Open Database"}, "values": {"band_gap_in_HLE17_in_eV": 0.23, "excess_of_the_least_direct_gap_over_the_band_gap_in_HLE17_in_eV": 0.17}, "notes_on_the_results": {"notes": ["Band gap in HLE17, by VASP, on the structure that r²SCAN gave: 0.23 eV, indirect, from a point near k = (0.36, 0, 0) to Γ. The least direct gap is 0.40 eV, at Γ. Here k is in the reciprocal axes of the conventional cell.", "Band gap in r²SCAN itself, by our DFT code in the ground state: none, or under 0.05 eV, as the valence and conduction bands touch or nearly do. The valence bands' top is at a point near k = (0.36, 0, 0), and the conduction bands' bottom at Γ."]}, "run_times": {"this_calculation": ["VASP, HLE17 ground state and band-edge search (12 atoms, 5×5×5 k-mesh): 3.5 min on 16 vCPUs (Intel Xeon)."]}}